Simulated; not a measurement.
{"step": "CH3C(CH2)CH2* → CH2CCH2* + CH3*", "face": "η₂-CuAl(001)", "about": "Part of a network of reactions for the thermal atomic layer deposition of CuAl on itself. The slab was cut from the crystal at rev-vdW-DF2's lattice (a = 12.064, b = 4.085, c = 6.914 Å), and is 11.3 Å thick, with its lowest 70% of atoms held and Al and Cu outermost. That cell is monoclinic, with β = 124.9°. In rev-vdW-DF2 it had the lowest surface energy of 43 endings of 6 low-index faces that aren't polar, each in its smallest cell, at chemical potentials midway between those of the film's equilibria with its two neighbouring solids. In rev-vdW-DF2's tests of this slab with Cl, CO and an adatom, a finer k-mesh than the energies' moved an energy of adsorption by up to 0.02 eV (1.6%), a wider cell (where the site was the same) by 0.01 eV (1.1%), and more held layers by 0.05 eV (3.6%), where the percentages are of those energies' mean size. The film is taken to be this form of the crystal, though it may grow in another, or be amorphous.", "method": "Plane-wave PAW DFT in our DFT code. rev-vdW-DF2 made the structures and vibrations, from starts that learned potentials proposed, and r²SCAN+rVV10, optB88-vdW and RPBE are single points on those structures. optB88-vdW is close kin to rev-vdW-DF2, so their agreement shows little, and RPBE has no dispersion, so it binds large fragments too weakly. A star marks what is adsorbed. Each fragment is alone in its cell on a clean face, where a film that grows is crowded and rough. Energies are electronic, with no zero-point energy unless they say so. The slab is Al60Cu55, with its lowest 80 atoms held, in a cell of 1.23 nm² by 27.5 Å, with a dipole correction. Its k-mesh is 2×2 shifted for structures and 3×3 shifted for energies, which are extrapolated from a Gaussian smearing of 0.2 eV. Each energy had a search for lower electronic states. rev-vdW-DF2's also tested for a magnet, and the other methods have spin only where it found one. Wavenumbers are with the slab held still, so by the reduced mass the stretch of a bond to one of its atoms is too low, by up to about half where that atom is much the lighter. Reactants and products are each at their lowest found, and apart, from runs that aren't among those timed here. Atoms count as bonded within 1.22 times the sum of their covalent radii plus 0.1 Å, and hollows of different stacking aren't told apart.", "search": "The learned potential PET-MAD began 18 scans and 40 guesses with the bonds half made, and refined the lowest, which it also tried at 24 other places. Another learned potential climbed from 32 copies of the lowest tops. DFT tried 1 of the lowest paths, and a lower one may exist. Moves between sites and conformers are taken to be faster than the step. One calculator jumped between all these structures, which is the likely cause of any warning on its trajectory's energy.", "known_errors": ["Against 15 barriers of small molecules on Ru, Rh, Ir and NiAl, derived from measurements (three are those of functionals that match molecular beams, one of them RPBE), the mean absolute error was 0.41 eV (46% of the mean size) in rev-vdW-DF2, 0.50 (55%) in r²SCAN+rVV10, 0.35 (39%) in optB88-vdW and 0.16 (18%) in RPBE. On average rev-vdW-DF2 put the 7 from the gas 0.56 eV (77%) too low, the 5 splittings on the surface 0.29 eV (31%) too low and the 3 recombinations 0.28 eV (22%) too high. In rev-vdW-DF2, 29 differences between them of over 0.2 eV (0.87 on average) were 58% off, and 86% had the right sign. So rev-vdW-DF2 missed our pass mark (0.2 eV and 25%, with differences under 50% off and 85% right in sign). RPBE met it. Trends between faces are barely tested. No measured case had a halogen, a precursor or a large ligand, or was on Mo or a silicide.", "A random 162 steps were searched again on PET-MAD alone, about three times as hard and from another seed. In rev-vdW-DF2 its top was over 0.1 eV lower (about 14% of a typical barrier) in 24, and that much higher in 11. Only 10 of the lower ones were converged saddles that lead to the products, and those were at most 0.5 eV lower.", "As a test of the program alone, VASP made r²SCAN+rVV10 single points on the same structures for 1099 steps of smaller fragments without spin. Its barriers differed from our DFT code's by a mean 0.004 eV (0.6% of their mean size), and by at most 0.03."], "outcome": "The top is a saddle that was converged on DFT's forces, with a negative curvature along its mode. DFT relaxations from its two sides gave the structures before and after it. Those could stop at 0.05 eV/Å, so either may be a shelf and no true minimum.", "top_above_the_reactants_eV": {"rev-vdW-DF2": 1.81, "r²SCAN+rVV10": 2.01, "optB88-vdW": 1.71, "RPBE": 1.92, "range": "0.30 eV, 16% of their mean size (0.30 eV without RPBE)"}, "reaction_energy_eV": {"rev-vdW-DF2": -0.02, "r²SCAN+rVV10": 0.1, "optB88-vdW": -0.14, "RPBE": -0.04, "range": "0.24 eV, of values near zero (0.24 eV without RPBE)", "signs": "differ"}, "rates": {"about": "By transition-state theory, at kT/h over the highest in free energy of the top and the two sides, with no tunnelling, diffusion or count of equivalent paths. Where two fragments meet, a constant is per site, and is to be multiplied by both coverages. The adsorbate's atoms vibrate harmonically on a rigid slab, with imaginary modes and those under 50 cm⁻¹ raised to that, which understates the entropy of what is loosely bound.", "°C": [200, 300, 400], "forward": {"rev-vdW-DF2_zero_point_change_to_the_top_eV": -0.14, "rev-vdW-DF2_prefactor_over_the_top_at_300_°C_per_s": "3.5e+12", "log10_rate_constant_per_s": {"rev-vdW-DF2": [-5.3, -2.1, 0.1], "r²SCAN+rVV10": [-7.5, -3.9, -1.4], "optB88-vdW": [-4.3, -1.3, 0.9], "RPBE": [-6.4, -3.1, -0.7], "range": [3.2, 2.6, 2.3], "range_without_RPBE": [3.2, 2.6, 2.3]}}, "backward": {"rev-vdW-DF2_zero_point_change_to_the_top_eV": -0.02, "rev-vdW-DF2_prefactor_over_the_top_at_300_°C_per_s": "1.7e+12", "log10_rate_constant_per_s": {"rev-vdW-DF2": [-7.1, -3.7, -1.3], "r²SCAN+rVV10": [-7.9, -4.4, -1.9], "optB88-vdW": [-7.3, -3.9, -1.5], "RPBE": [-8.4, -4.8, -2.2], "range": [1.3, 1.1, 0.9], "range_without_RPBE": [0.8, 0.7, 0.6]}}}, "in_rev-vdW-DF2": {"apart": {"CH3C(CH2)CH2*": "C to 1 Al (×2)", "CH2CCH2*": "C to 1 Al (×3)", "CH3*": "C to 1 Al"}, "along_the_path": {"before": {"eV_against_the_top_on_the_structures_mesh": -1.63, "parting_C4–C8_Å": 1.54, "bonded": "C to 1 Al (×3)"}, "top": {"eV_against_the_top_on_the_structures_mesh": 0.0, "parting_C4–C8_Å": 2.25, "bonded": "C to 1 Al (×4)"}, "after": {"eV_against_the_top_on_the_structures_mesh": -0.53, "parting_C4–C8_Å": 3.11, "bonded": "C to 1 Al (×4)"}}, "at_the_top": {"bonds_to_the_slab_Å": {"C1–Al(s)": [2.06], "C4–Al(s)": [1.96], "C5–Al(s)": [2.06], "C8–Al(s)": [2.29]}, "own_bonds_Å": {"C1–C4": 1.46, "C4–C5": 1.47}, "bader_charge_e": -2.04, "bader_charges_e": {"C1": -0.56, "C4": -0.56, "C5": -0.56, "C8": -0.39}, "work_function_eV": {"clean": 4.09, "with_it": 4.19}, "largest_move_of_a_slab_atom_Å": 0.67, "wavenumbers_cm-1": "330i 97 139 187 217 265 271 326 426 428 536 562 619 667 679 893 904 977 1020 1049 1171 1197 1365 1384 1391 1403 2917 2917 2928 2978 2980 3031 3068", "structure_Å": "C1 0.00 0.00 2.02; H2 1.07 0.21 2.18; H3 -0.39 -0.59 2.87; C4 -0.77 1.19 1.67; C5 -2.19 1.29 2.02; H6 -2.52 2.33 2.19; H7 -2.51 0.65 2.87; C8 0.25 2.90 2.72; H9 1.35 2.94 2.74; H10 -0.13 2.32 3.56; H11 -0.19 3.91 2.73; Al(s) 0.12 -1.07 0.26; Al(s) 0.02 2.53 0.47; Al(s) -3.19 0.88 0.26"}}, "run_times": ["a search for a fragment's poses with the learned potential PET-MAD (126 atoms): 645 s on 16 vCPUs (AMD EPYC).", "a search for a step's saddles with the learned potential PET-MAD (126 atoms): 2,312 s on 16 vCPUs (AMD EPYC).", "rev-vdW-DF2 search for a saddle and its ends in our DFT code, with the learned potential PET-MAD choosing the steps (126 atoms): 504 s on 16 vCPUs (AMD EPYC).", "rev-vdW-DF2 relaxation of a slab in our DFT code (115 atoms): 109 s on 16 vCPUs (Intel Xeon).", "rev-vdW-DF2 single point on a slab in our DFT code, with a search for lower electronic states, 3 runs (115 to 126 atoms): 61 to 696 s each on 16 vCPUs (AMD EPYC, Intel Xeon).", "r²SCAN+rVV10 single point on a slab in our DFT code, with a search for lower electronic states, 2 runs (115 to 126 atoms): 171 to 271 s each on 16 vCPUs (AMD EPYC, Intel Xeon).", "optB88-vdW single point on a slab in our DFT code, with a search for lower electronic states, 2 runs (115 to 126 atoms): 90 to 266 s each on 16 vCPUs (AMD EPYC, Intel Xeon).", "RPBE single point on a slab in our DFT code, with a search for lower electronic states, 2 runs (115 to 126 atoms): 43 to 55 s each on 16 vCPUs (AMD EPYC).", "searches for saddles and their ends with a learned potential, and not DFT (126 atoms): 23 s on one shared H100.", "rev-vdW-DF2 force constants of an adsorbate by finite differences in our DFT code, 2 runs (126 atoms): 2,031 to 2,683 s each on 16 vCPUs (Intel Xeon)."]}